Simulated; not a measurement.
{"formula": "InGa2N3", "space_group": "Cmc2_1", "property": "point defect", "of": {"defect": "N vacancy", "site": ["N", "4a", 0, 0.1926, 0.5935]}, "method": {"name": "HSE06 supercell at one k-point, with the atoms held where r²SCAN left them after a search in PBEsol, and corrected for its size", "program": "VASP 6.6.1, with our DFT code for the band gap and the permittivities, and pydefect 0.10.1 for the correction", "known_error": "Seven anion vacancies' levels were 0.5 eV from measured ones on average."}, "notes": ["A shallow level's depth isn't the hybrid's own, since the model takes its mass and permittivity from the study in r²SCAN.", "The remaining notes are on the crystal's structure and ground state.", "The gap in r²SCAN is typically 20 to 30% too narrow, by our tests."], "caution": "Some of these results are doubtful; see the notes after them.", "values": {"host_band_gap_eV": 2.16, "stable_charges": [3, 1, 0], "further_charges_may_be_stable": true, "transition_levels": [{"charges": "+3/+1", "above_valence_band_eV": 0.28, "below_conduction_band_eV": 1.88}, {"charges": "+1/0", "above_valence_band_eV": 2.15, "below_conduction_band_eV": 0.02, "kind": "shallow donor"}]}, "structure": {"cell": {"a": 9.919, "b": 5.72, "c": 5.335}, "sites": [["In", "4a", 0, 0.1751, 0], ["Ga", "8b", 0.1705, 0.3366, 0.4968], ["N", "4a", 0, 0.1926, 0.5935], ["N", "8b", 0.1804, 0.3467, 0.1304]], "relaxed_in": "r²SCAN", "starting_structure": "a calculated one from the Materials Project"}, "ground_state": {"method": "r²SCAN", "program": "our DFT code", "energy_above_hull_meV_per_atom": 12, "magnetic_order": "none"}, "notes_on_the_results": {"notes": ["Charges from +3 to −1 were calculated, in a supercell of 72 atoms whose images lie 9.9 Å apart. There, at one mean-value k-point, away from Γ, VASP relaxed 14 defect structures with PBEsol, and then, with r²SCAN, the best at each charge that the defect held. A relaxation stops, often at its first step in the second functional, once it is predicted to gain under 4 meV more in the first or 8 meV in the second, and that gain is counted. One that runs out of steps may have up to 50 meV left. The size correction (after Kumagai and Oba) uses a static permittivity of 10.6 to 12.0 by axis. Of two sites it is on the one that is lowest at a charge of +3, by 0.21 eV in PBEsol. Its other charges were started only there, and on another site its levels may differ.", "VASP then ran HSE06 on four of the defect's structures and on the perfect cell, with the atoms held. Those are the states that were stable in r²SCAN or might become so, and the hybrid hasn't tested any other charge. The valence-band top is the perfect cell's highest level, moved by r²SCAN's step from its k-point to the true top, and the gap of 2.2 eV is HSE06's by our DFT code.", "As the Fermi level rises through the gap, the defect's charge goes from +3 to +1, then 0. (+3/+1) lies 0.28 eV above the valence-band top and 1.88 eV below the conduction-band bottom. It takes more than one electron at once, but there the charge +2 lies 0.02 eV higher, so near that a negative U isn't shown. (+1/0) is shallow: no deeper state of its electron was found, and a hydrogen-like model with a calculated band mass of 0.15 free-electron masses binds it by roughly 0.016 eV. No negative state was found to be stable in the gap.", "Counting from the valence-band top, the study from r²SCAN's energies, in the same gap, has (+3/+2) at 0.24 eV; (+2/+1) at 0.27 eV; (+1/0) shallow, about 0.016 eV from the conduction-band bottom by a hydrogen-like model.", "At a charge of +3, its 2 nearest Ga (at first 1.95 Å away) move about 0.4 Å outwards, and its 2 nearest In (at first 2.17 Å away) move about 0.35 Å outwards. At a charge of +1, its 2 nearest Ga (at first 1.95 Å away) move about 0.15 Å outwards, and its 2 nearest In (at first 2.17 Å away) move about 0.1 Å inwards.", "That near the valence-band top, and at so high a charge, (+3/+1) may not lie in the gap at all, given the error of the correction for the cell's size. No search was made for a distortion that traps its electron on the host's atoms, and one so light is taken to stay free."]}, "run_times": {"this_property": ["Our DFT code, r²SCAN single point (12 atoms, 72 k-points): 5 s on 4 vCPUs (Intel Xeon 6975P-C).", "Our DFT code, HSE06 single point (12 atoms, 90 k-points): 46 s on 16 vCPUs (AMD EPYC).", "Our DFT code, r²SCAN single point with band energies (12 atoms, 150 k-points, bands at 4 k-points): 10 s on 4 vCPUs (AMD EPYC 9R45).", "Our DFT code, r²SCAN DFPT Γ-point phonons, permittivity and Born charges with their ground state (12 atoms, 144 k-points, 576-point k-mesh for the density and further k-points of its own for the field's response): 6.2 min on 4 vCPUs (AMD EPYC).", "pydefect, finite-size charge corrections, 18 runs: 2 to 3 s each on 4 vCPUs (AMD EPYC), summing to 49 s.", "Its runs, timed or not, include those on the perfect crystal, and the semilocal search for the defect's structures."]}}